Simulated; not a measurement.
{"formula": "Na2Ti2Sb2O", "space_group": "I4/mmm", "property": "relaxed structure and ground state", "method": {"name": "revPBE", "program": "dft", "in_general": "The crystal is relaxed with density functional theory in a plane-wave PAW code, using revPBE, a GGA functional, with spin. DFT starts from a learned potential's guess (PET-MAD or PET-OMat) where that lies near the starting structure, and from the starting structure too where the guess goes far. A few collinear magnetic orders are tried wherever a moment survives, and the relaxation keeps the starting symmetry unless such an order lowers it. All this is at 0 K, for perfectly ordered crystals, without zero-point energy, spin–orbit coupling, a Hubbard U or long-range dispersion forces.", "caveats": ["The ground state's runs didn't search the filling of the open d or f shell, so a state of lower energy, perhaps with a gap, may have been missed."]}, "structure": {"cell": {"a": 4.192, "c": 17.005}, "sites": [["Na", "4e", 0, 0, 0.1824], ["Ti", "4c", 0, 0.5, 0], ["Sb", "4e", 0, 0, 0.3804], ["O", "2a", 0, 0, 0]], "relaxed_in": "revPBE", "starting_structure": "a measured one from the Crystallography Open Database", "before_relaxation": {"space_group": "I4/mmm", "cell": {"a": 4.153, "c": 16.56}, "sites": [["Na", "4e", 0, 0, 0.1812], ["Ti", "4c", 0, 0.5, 0], ["Sb", "4e", 0, 0, 0.3785], ["O", "2a", 0, 0, 0]]}}, "values": {"volume_Å3_per_atom": 21.34, "density_g_per_cm3": 4.46, "formation_energy_eV_per_atom": -1.038, "band_gap_eV": 0.0, "magnetic_order": "antiferromagnetic", "net_spin_moment_μB_per_formula_unit": 0.0, "largest_atomic_spin_moment_μB": 0.39}, "measured": ["Measured at an unlisted temperature: a = 4.153 Å and c = 16.560 Å (Ozawa et al., Journal of Solid State Chemistry 153, 275, 2000; COD 1521710). The relaxed volume is 4.6% larger. In the measured cell, the relaxed fractional coordinates put every atom within 0.04 Å of its measured place."], "notes_on_the_results": {"notes": ["Relaxed Na₂Ti₂Sb₂O: space group I4/mmm, 7 atoms in the primitive cell, 21.34 Å³ per atom, 4.46 g/cm³", "Neighbours: Na has 1 O at 3.10 Å and 5 Sb (4 at 3.15 and 1 at 3.37 Å). Ti has 2 O at 2.10 Å (180° apart), 4 Sb at 2.92 Å and 4 Ti at 2.96 Å. Sb has 4 Ti at 2.92 Å and 5 Na (4 at 3.15 and 1 at 3.37 Å). O has 4 Ti at 2.10 Å and 2 Na at 3.10 Å [OTi₄ square]. The shortest Na–Ti distance is 3.74 Å and Na–Na 3.75 Å.", "Formation energy: −1.038 eV per atom, from bcc Na (space group Im-3m), hcp Ti (space group P6_3/mmc), rhombohedral Sb (space group R-3m) and O₂ molecules.", "Magnetism: antiferromagnetic, with no net moment. Spins are opposed in half of the Ti–Ti pairs at 2.96 Å and in half at 4.19 Å. The spins form (101) layers 2.0 Å apart, two up and two down. The pairs that O bridges at over 140° are Ti–O–Ti at 4.19 Å (180°), half opposed. The moments within atomic spheres, whose radii are about 0.4 of each atom's shortest bond and so grow with it, are Ti ±0.39 and ±0.30 μB. DFT often gives a metal weak moments that the real one lacks, so these may not be real.", "This is the lowest state found from nine collinear starts. On the structure relaxed from parallel spins, rougher runs with fewer k-points give the states these energies in meV per Ti, by the share of Ti–Ti pairs that are opposed: this order (half at 2.96 Å, half at 4.19 Å and half at 8.52 Å), −8.3; parallel, 0; none at 2.96 Å, none at 4.19 Å and all at 8.52 Å (0.2 μB on Ti), +0.7; no moments, +4.6. With each relaxed and with the full k-points, this state lies 12.6 meV per Ti below parallel spins.", "This order strains the crystal by up to 0.9% and shifts atoms by up to 0.03 Å, which is averaged out in the structure above. Before that averaging, half of Ti has 2 O at 2.07 and 2.08 Å and half has 2 O at 2.12 Å.", "Band gap (revPBE): none, as the valence and conduction bands overlap, by at least 0.29 eV. The density of states at the Fermi level, averaged over about 0.1 eV, is 0.17 per eV per atom."]}, "run_times": {"this_calculation": ["revPBE single point, 14 runs: from 8 s to 44 s (both of those: 14 atoms, 100 k-points, spin-polarised, light settings) on 4 vCPUs, summing to 4.8 min.", "revPBE single point, 2 runs (spin-polarised): 18 s (14 atoms, 288 k-points) and 19 s (28 atoms, 50 k-points, light settings) on 16 vCPUs.", "revPBE relaxation (7 atoms, 243 k-points, spin-polarised, 6 steps): 31 s on 4 vCPUs (Intel Xeon).", "revPBE relaxation (14 atoms, 135 k-points, spin-polarised, 6 steps): 38 s on 16 vCPUs (Intel Xeon).", "revPBE single point with band energies, 3 runs (14 atoms, 288 k-points, spin-polarised): from 27 s (bands at 31 k-points) to 1.7 min (bands at 225 k-points) on 16 vCPUs, summing to 2.6 min.", "Together these used 83 vCPU-minutes."]}}